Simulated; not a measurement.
{"formula": "NaZr2VF11", "space_group": "C2/m", "property": "shifts of the vibrations at Γ with pressure", "method": {"name": "harmonic modes at Γ, from force constants by displacements in r²SCAN+U, in cells with 2% less and more volume, with the shape and atoms relaxed, in the same magnetic order", "program": "The DFT code, with our own scripts for the modes and their slopes", "known_error": "We haven't tested a magnet's slopes against measurement, but in 14 insulators without moments, half of 62 measured slopes, all under 10 cm⁻¹ per GPa, were met within 0.4."}, "notes": ["A Grüneisen parameter is −d ln ν/d ln V, and a slope is that times the frequency over the bulk modulus, both at zero pressure and 0 K.", "A line whose frequency is imaginary or zero is given no shift.", "Under 50 cm⁻¹ neither a Grüneisen parameter nor a slope counts as a value, since a small error in the forces can change them much.", "In our tests, two codes' Grüneisen parameters differed by up to 0.15 for lines above 170 cm⁻¹, and mostly by up to 0.4 for those from 90 to 150, and none under 90 was compared. For a line near 90 cm⁻¹ that pressure softens fast, they were −5.9 and −4.4.", "Polar modes are taken at their transverse frequencies.", "The cell's angles change too, so the axes' changes needn't add up to the volume's.", "A negative frequency is an imaginary one.", "Wavevectors q are in the reciprocal axes of the conventional cell.", "The remaining notes are on the crystal's structure and ground state.", "In our tests on five chlorides and bromides, the gap in r²SCAN with a U was up to 1.5 eV too narrow. We have tested no fluoride, whose gap may be several eV too narrow.", "r²SCAN+U can choose the wrong magnetic order, or give one to a crystal that really has none."], "caution": "Some of these results are doubtful; see the notes after them.", "structure": {"cell": {"a": 9.19, "b": 6.764, "c": 7.808, "beta": 116.34}, "sites": [["Na", "2a", 0, 0, 0], ["Zr", "4i", 0.4966, 0, 0.7662], ["V", "2c", 0, 0, 0.5], ["F", "2d", 0, 0.5, 0.5], ["F", "4g", 0, 0.329, 0], ["F", "4i", 0.2511, 0, 0.6479], ["F", "4i", 0.2658, 0, 0.1068], ["F", "8j", 0.0125, 0.2064, 0.3077]], "relaxed_in": "r²SCAN+U (U = 1 eV on V)", "starting_structure": "a calculated one from the Materials Project"}, "values": {"highest_mode_slope_cm-1_per_GPa": 7.9, "highest_mode_gruneisen_parameter": 0.92, "least_gruneisen_parameter_of_modes_from_50_cm-1": -4.2, "modes": [{"frequency_cm-1": -51, "symmetry": "Bu", "allowed_in": "infrared", "gruneisen_parameter": null, "slope_cm-1_per_GPa": null, "kinetic_energy_and_motion": "Na 87%"}, {"frequency_cm-1": 24, "symmetry": "Bg", "allowed_in": "Raman", "gruneisen_parameter": null, "slope_cm-1_per_GPa": null, "kinetic_energy_and_motion": "F 100%"}, {"frequency_cm-1": 49, "symmetry": "Bu", "allowed_in": "infrared", "gruneisen_parameter": null, "slope_cm-1_per_GPa": null, "kinetic_energy_and_motion": "F 93%"}, {"frequency_cm-1": 87, "symmetry": "Bg", "allowed_in": "Raman", "gruneisen_parameter": -4.2, "slope_cm-1_per_GPa": -5.0, "kinetic_energy_and_motion": "F 97%"}, {"frequency_cm-1": 87, "symmetry": "Ag", "allowed_in": "Raman", "gruneisen_parameter": -3.0, "slope_cm-1_per_GPa": -3.5, "kinetic_energy_and_motion": "F 86%"}, {"frequency_cm-1": 102, "symmetry": "Au", "allowed_in": "infrared", "gruneisen_parameter": -2.2, "slope_cm-1_per_GPa": -3.1, "kinetic_energy_and_motion": "F 97%"}, {"frequency_cm-1": 116, "symmetry": "Bu", "allowed_in": "infrared", "gruneisen_parameter": -1.9, "slope_cm-1_per_GPa": -3.0, "kinetic_energy_and_motion": "F 96%"}, {"frequency_cm-1": 122, "symmetry": "Au", "allowed_in": "infrared", "gruneisen_parameter": -0.7, "slope_cm-1_per_GPa": -1.2, "kinetic_energy_and_motion": "F 92%"}, {"frequency_cm-1": 129, "symmetry": "Bg", "allowed_in": "Raman", "gruneisen_parameter": -0.8, "slope_cm-1_per_GPa": -1.4, "kinetic_energy_and_motion": "F 79%, Zr 21%"}, {"frequency_cm-1": 136, "symmetry": "Ag", "allowed_in": "Raman", "gruneisen_parameter": -1.1, "slope_cm-1_per_GPa": -2.1, "kinetic_energy_and_motion": "F 95%"}, {"frequency_cm-1": 147, "symmetry": "Bu", "allowed_in": "infrared", "gruneisen_parameter": -0.8, "slope_cm-1_per_GPa": -1.6, "kinetic_energy_and_motion": "F 80%, Zr 19%"}, {"frequency_cm-1": 158, "symmetry": "Au", "allowed_in": "infrared", "gruneisen_parameter": -0.8, "slope_cm-1_per_GPa": -1.6, "kinetic_energy_and_motion": "F 80%"}, {"frequency_cm-1": 171, "symmetry": "Ag", "allowed_in": "Raman", "gruneisen_parameter": 0.8, "slope_cm-1_per_GPa": 1.9, "kinetic_energy_and_motion": "F 70%, Zr 30%"}, {"frequency_cm-1": 182, "symmetry": "Bg", "allowed_in": "Raman", "gruneisen_parameter": -0.67, "slope_cm-1_per_GPa": -1.7, "kinetic_energy_and_motion": "F 72%, Zr 28%"}, {"frequency_cm-1": 205, "symmetry": "Bu", "allowed_in": "infrared", "gruneisen_parameter": 0.78, "slope_cm-1_per_GPa": 2.2, "kinetic_energy_and_motion": "F 44%, V 30%, Zr 26%"}, {"frequency_cm-1": 210, "symmetry": "Au", "allowed_in": "infrared", "gruneisen_parameter": 0.33, "slope_cm-1_per_GPa": 1.0, "kinetic_energy_and_motion": "F 77%"}, {"frequency_cm-1": 215, "symmetry": "Ag", "allowed_in": "Raman", "gruneisen_parameter": 0.05, "slope_cm-1_per_GPa": 0.1, "kinetic_energy_and_motion": "F 67%, Zr 33%"}, {"frequency_cm-1": 220, "symmetry": "Bu", "allowed_in": "infrared", "gruneisen_parameter": 0.51, "slope_cm-1_per_GPa": 1.6, "kinetic_energy_and_motion": "F 67%, Na 23%"}, {"frequency_cm-1": 230, "symmetry": "Bu", "allowed_in": "infrared", "gruneisen_parameter": 0.21, "slope_cm-1_per_GPa": 0.7, "kinetic_energy_and_motion": "F 82%"}, {"frequency_cm-1": 235, "symmetry": "Au", "allowed_in": "infrared", "gruneisen_parameter": 0.88, "slope_cm-1_per_GPa": 2.8, "kinetic_energy_and_motion": "F 37%, Na 33%, V 29%"}, {"frequency_cm-1": 237, "symmetry": "Bg", "allowed_in": "Raman", "gruneisen_parameter": 0.36, "slope_cm-1_per_GPa": 1.2, "kinetic_energy_and_motion": "F 94%"}, {"frequency_cm-1": 251, "symmetry": "Bg", "allowed_in": "Raman", "gruneisen_parameter": 1.41, "slope_cm-1_per_GPa": 4.9, "kinetic_energy_and_motion": "F 75%, Zr 25%"}, {"frequency_cm-1": 251, "symmetry": "Bu", "allowed_in": "infrared", "gruneisen_parameter": 2.38, "slope_cm-1_per_GPa": 8.2, "kinetic_energy_and_motion": "Na 50%, F 22%, V 22%"}, {"frequency_cm-1": 265, "symmetry": "Ag", "allowed_in": "Raman", "gruneisen_parameter": 1.13, "slope_cm-1_per_GPa": 4.1, "kinetic_energy_and_motion": "F 81%, Zr 19%"}, {"frequency_cm-1": 304, "symmetry": "Bu", "allowed_in": "infrared", "gruneisen_parameter": 1.87, "slope_cm-1_per_GPa": 7.8, "kinetic_energy_and_motion": "V 55%, Zr 21%"}, {"frequency_cm-1": 307, "symmetry": "Au", "allowed_in": "infrared", "gruneisen_parameter": 2.09, "slope_cm-1_per_GPa": 8.8, "kinetic_energy_and_motion": "V 32%, Na 30%, F 22%"}, {"frequency_cm-1": 327, "symmetry": "Bu", "allowed_in": "infrared", "gruneisen_parameter": 1.52, "slope_cm-1_per_GPa": 6.8, "kinetic_energy_and_motion": "V 51%, F 45%"}, {"frequency_cm-1": 329, "symmetry": "Ag", "allowed_in": "Raman", "gruneisen_parameter": 0.39, "slope_cm-1_per_GPa": 1.8, "kinetic_energy_and_motion": "Zr 70%, F 30%"}, {"frequency_cm-1": 348, "symmetry": "Au", "allowed_in": "infrared", "gruneisen_parameter": 0.2, "slope_cm-1_per_GPa": 1.0, "kinetic_energy_and_motion": "F 96%"}, {"frequency_cm-1": 389, "symmetry": "Bg", "allowed_in": "Raman", "gruneisen_parameter": 1.44, "slope_cm-1_per_GPa": 7.7, "kinetic_energy_and_motion": "F 95%; stretches Zr–F"}, {"frequency_cm-1": 401, "symmetry": "Au", "allowed_in": "infrared", "gruneisen_parameter": 1.65, "slope_cm-1_per_GPa": 9.1, "kinetic_energy_and_motion": "F 75%, Zr 17%"}, {"frequency_cm-1": 403, "symmetry": "Bu", "allowed_in": "infrared", "gruneisen_parameter": 1.76, "slope_cm-1_per_GPa": 9.7, "kinetic_energy_and_motion": "F 93%; stretches Zr–F"}, {"frequency_cm-1": 454, "symmetry": "Au", "allowed_in": "infrared", "gruneisen_parameter": 1.63, "slope_cm-1_per_GPa": 10.2, "kinetic_energy_and_motion": "F 80%, Zr 16%; stretches Zr–F and V–F"}, {"frequency_cm-1": 470, "symmetry": "Bg", "allowed_in": "Raman", "gruneisen_parameter": 1.74, "slope_cm-1_per_GPa": 11.2, "kinetic_energy_and_motion": "F 88%; stretches Zr–F"}, {"frequency_cm-1": 470, "symmetry": "Bu", "allowed_in": "infrared", "gruneisen_parameter": 1.63, "slope_cm-1_per_GPa": 10.5, "kinetic_energy_and_motion": "F 94%; stretches Zr–F"}, {"frequency_cm-1": 484, "symmetry": "Ag", "allowed_in": "Raman", "gruneisen_parameter": 1.51, "slope_cm-1_per_GPa": 10.0, "kinetic_energy_and_motion": "F 99%; stretches Zr–F and V–F"}, {"frequency_cm-1": 511, "symmetry": "Bu", "allowed_in": "infrared", "gruneisen_parameter": 1.76, "slope_cm-1_per_GPa": 12.3, "kinetic_energy_and_motion": "F 91%; stretches Zr–F and V–F"}, {"frequency_cm-1": 517, "symmetry": "Ag", "allowed_in": "Raman", "gruneisen_parameter": 1.13, "slope_cm-1_per_GPa": 8.1, "kinetic_energy_and_motion": "F 92%; stretches Zr–F"}, {"frequency_cm-1": 550, "symmetry": "Bu", "allowed_in": "infrared", "gruneisen_parameter": 1.13, "slope_cm-1_per_GPa": 8.5, "kinetic_energy_and_motion": "F 82%, Zr 17%; stretches Zr–F"}, {"frequency_cm-1": 579, "symmetry": "Ag", "allowed_in": "Raman", "gruneisen_parameter": 1.11, "slope_cm-1_per_GPa": 8.8, "kinetic_energy_and_motion": "F 82%, Zr 18%; stretches Zr–F"}, {"frequency_cm-1": 599, "symmetry": "Ag", "allowed_in": "Raman", "gruneisen_parameter": 0.87, "slope_cm-1_per_GPa": 7.1, "kinetic_energy_and_motion": "F 98%; stretches Zr–F"}, {"frequency_cm-1": 624, "symmetry": "Bu", "allowed_in": "infrared", "gruneisen_parameter": 0.92, "slope_cm-1_per_GPa": 7.9, "kinetic_energy_and_motion": "F 96%; stretches Zr–F"}], "bulk_modulus_GPa": 73, "percent_change_of_axes_for_1_percent_of_volume": {"a": 0.28, "b": 0.4, "c": 0.22}}, "ground_state": {"method": "r²SCAN+U", "program": "dft", "energy_above_hull_meV_per_atom": 0, "magnetic_order": "antiferromagnetic"}, "notes_on_the_results": {"notes": ["The line at 24 cm⁻¹ would turn imaginary within the range of volume, so its slope holds only close to the relaxed crystal.", "The lowest frequency is too near zero to tell whether the crystal would distort, since for such a vibration a real one under 53 cm⁻¹ can't be told from an imaginary one.", "Its harmonic spectrum, by frozen waves, has a mode of 59i cm⁻¹ at q = (1/2, 1/2, 1/2), so the crystal may distort at 0 K, and all of this is for the undistorted structure."]}, "run_times": {"this_property": ["r²SCAN+U relaxation in a fixed cell, 7 runs (30 atoms, 100 k-points, spin-polarised): from 47 s (2 steps) to 1.7 min (5 steps) on 16 vCPUs (AMD EPYC), summing to 9.4 min.", "r²SCAN+U finite-difference Γ-point phonons with their ground state, 3 runs (30 atoms, 36 k-points, spin-polarised): 20 to 36 min each on 16 vCPUs (Intel Xeon), summing to 76 min.", "Together these used 23 vCPU-hours."]}}